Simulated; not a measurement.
{"formula": "Ru2Ge3", "space_group": "Pbcn", "property": "point defect", "of": {"defect": "As on Ge's site", "site": ["Ge", "8d", 0.074, 0.2158, 0.9591]}, "method": {"name": "HSE06 supercell at one k-point, with the atoms relaxed from where r²SCAN left them after a search in PBEsol, and corrected for its size, with r²SCAN's changes of energy in a larger supercell of 160 atoms", "program": "VASP 6.6.1, with our DFT code for the band gap and the permittivities, and pydefect 0.10.1 for the correction", "known_error": "Twenty donors' levels were 0.13 eV from measured ones on average, but the eight deeper than 0.1 eV were 0.3 off and the worst 1.2; those tests had no larger supercell and no relaxation in the hybrid."}, "notes": ["Only the nearest neighbours are listed, so longer bonds may be left out. An element's sites are numbered in the order in which the structure lists them.", "A shallow level's depth isn't the hybrid's own, since the model takes its mass and permittivity from the study in r²SCAN.", "The remaining notes are on the crystal's structure and ground state.", "In an intermetallic compound, boride, carbide or silicide of a transition metal, the gap in r²SCAN can be too wide as well as too narrow."], "caution": "Some of these results are doubtful; see the notes after them.", "structure": {"cell": {"a": 11.462, "b": 9.248, "c": 5.726}, "sites": [["Ru", "4c", 0, 0.0434, 0.25], ["Ru", "4c", 0, 0.5741, 0.25], ["Ru", "8d", 0.2462, 0.1877, 0.2414], ["Ge", "8d", 0.074, 0.2158, 0.9591], ["Ge", "8d", 0.1344, 0.3989, 0.4025], ["Ge", "8d", 0.1749, 0.0666, 0.5878]], "relaxed_in": "r²SCAN", "starting_structure": "a calculated one from the Materials Project"}, "values": {"host_band_gap_eV": 0.87, "stable_charges": [1, 0], "transition_levels": [{"charges": "+1/0", "above_valence_band_eV": 0.87, "below_conduction_band_eV": 0.0, "kind": "shallow donor"}]}, "ground_state": {"method": "r²SCAN", "program": "our DFT code", "energy_above_hull_meV_per_atom": 0, "magnetic_order": "none"}, "notes_on_the_results": {"notes": ["Charges from +1 to −1 were calculated, in a supercell of 80 atoms whose images lie 10.9 Å apart. There, at one mean-value k-point, away from Γ, VASP relaxed 51 defect structures with PBEsol, and then, with r²SCAN, the best at each charge that the defect held. A relaxation stops, often at its first step in the second functional, once it is predicted to gain under 4 meV more in the first or 8 meV in the second, and that gain is counted. One that runs out of steps may have up to 50 meV left. The size correction (after Kumagai and Oba) uses a static permittivity of 57 to 106 by axis, from our DFT code's perturbation theory with r²SCAN. That functional gives this crystal a direct gap of only 0.53 eV, so the permittivity is a rough one, from a coarse k-mesh that avoids the points of high symmetry. Each of three sites of Ge had its own search through the charges. The numbers here are for the site Ge1, on which the defect costs least in r²SCAN, to within 0.05 eV, at a charge of +1.", "VASP then relaxed the perfect cell and two of the defect's structures in HSE06, on the same lattice. The perfect cell's atoms moved by up to 0.01 Å, which gained 0.01 eV, and the defect's structures were given the same moves beforehand. The valence-band top is the perfect cell's highest level, moved by r²SCAN's step from its k-point to the true top, and the gap of 0.9 eV is HSE06's by our DFT code.", "With r²SCAN, VASP also relaxed the states that are stable or nearly so in a larger supercell, of 160 atoms whose images lie 14.7 Å apart, and corrected them likewise. That changed their energies by 0.00 eV at +1. HSE06 wasn't run in that cell, and its energies at those charges are given the same changes.", "As the Fermi level rises through the gap, the defect's charge goes from +1 to 0. (+1/0) is shallow: no deeper state of its electron was found, and a hydrogen-like model with a calculated band mass of 2 free-electron masses binds it by under 0.01 eV. No negative state was found to be stable in the gap.", "Counting from the valence-band top, the study from r²SCAN's energies, in the same gap, has (+1/0) shallow, under 0.01 eV from the conduction-band bottom by a hydrogen-like model.", "At a charge of +1, it has 5 Ru at 2.41 to 2.71 Å and 3 Ge at 2.78 to 2.96 Å, where Ge had 5 Ru at 2.43 to 2.82 Å and 3 Ge at 2.78 to 2.95 Å.", "In HSE06 some of the charge is in a band at a charge of 0, so that state is left out.", "The defect's own relaxation in HSE06 gained 0.01 eV at +1.", "This method can miss carriers that trap themselves on low-spin Co in its oxides, so it may miss one on Ru here, and a shallow level may in truth be deep. At a charge of −1 the extra electrons spread widely from each of the search's usual starting structures that settled in PBEsol, whose conduction band lies too low. So four distorted starting structures were relaxed again at a k-point where that band lies 0.10 eV higher. None gave a settled structure with those electrons localised in the gap. A DX centre isn't ruled out.", "The levels on the other sites are only for information, and are from r²SCAN's energies in the first supercell, counted from HSE06's valence-band top. On Ge2 it costs 0.04 eV more in mid-gap, and has (+1/0) shallow, under 0.01 eV from the conduction-band bottom by a hydrogen-like model. On Ge3 it costs 0.10 eV more in mid-gap, and has (+1/0) shallow, under 0.01 eV from the conduction-band bottom by a hydrogen-like model.", "These further numbers aren't settled. A state at a charge of 0 isn't counted, since some of the charge is in a band. If it is counted, then by HSE06's own states, at +1 and 0, (+1/0) lies 0.08 eV inside the conduction band. The energy of so spread an electron depends on the cell. At its one k-point, the perfect crystal's lowest empty level lies 0.28 eV above the conduction-band bottom, and the electron gains up to 0.11 eV by exchange with itself."]}, "run_times": {"this_property": ["Our DFT code, r²SCAN single point (40 atoms, 16 k-points): 32 s on 4 vCPUs (AMD EPYC).", "Our DFT code, HSE06 single point with band energies (40 atoms, 16 k-points, bands at 4 k-points): 6.2 min on 32 vCPUs (AMD EPYC).", "Our DFT code, r²SCAN single point with band energies (40 atoms, 32 k-points, bands at 4 k-points): 18 s on 16 vCPUs (AMD EPYC).", "Our DFT code, r²SCAN DFPT permittivity and Born charges with their ground state (40 atoms, 16 k-points): 25 min on 16 vCPUs (AMD EPYC).", "Our DFT code, r²SCAN DFPT Γ-point phonons with their ground state (40 atoms, 16 k-points): 6.5 h on 16 vCPUs (AMD EPYC).", "pydefect, finite-size charge corrections, 52 runs: 2 to 3 s each on 4 vCPUs, summing to 1.9 min.", "Its runs, timed or not, include those on the perfect crystal, and the semilocal search for the defect's structures."]}}